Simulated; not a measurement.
{"material": "amorphous SiO₂/largely crystalline HfO₂ with an oxide layer of 50% Ba and 50% Sc", "family": "dipole layers between amorphous silica and largely crystalline hafnia", "design": {"dopant": "Sc", "codopant": "Ba", "share": 50}, "added_cations_1e14_per_cm2": {"Ba": 3.63, "Sc": 3.63}, "method": "Learned potentials made this structure. NEP89 quenched the two films, and PET-MAD relaxed them, and then, with every mass set to 25 u, melted the middle of the stack at 5000 K, held it at 3200 K for 4.5 ps, cooled it to 1400 K in 9 ps and then to 100 K, and relaxed it. r²SCAN at 500 eV (PAW, Γ point, dipole correction) then relaxed it for up to 12 steps, towards 0.12 eV/Å. Atoms tagged 0 stayed where the potentials put them, and those tagged 2 moved as one body. The undoped stacks' and crystalline oxides' values were calculated beforehand in the DFT code, with the same PAW files. A threshold shift is the vacuum step of a blank, which is the same stack with a layer of HfO₂, less this stack's.", "check_against_measurements": "This method missed its check: for six elements, differences between mean shifts were 0.32 V off, where 0.25 was allowed and predicting no change gives 0.44. That supports a large change's direction, and not its size. The other quantities are unchecked. No measured shift was compared for Ba. Measured with Sc alone, in other stacks: −0.05 V for a whole film of its oxide, with fixed charge taken out (Adachi et al., ECS Transactions 11(4), 157, 2007).", "limits": "There is no silicon channel, gate metal or fixed charge, and the layer was put at the interface by hand. The potentials have no explicit long-range electrostatics. PET-MAD's energies favour large dipoles more than r²SCAN's do, so it probably exaggerates differences between layers. The slab's free faces can set its gap. The melt's height is fixed by an assumed volume for each oxide, which the added thickness mostly repeats.", "note": "This is one small glass. Its step scatters from glass to glass by 0.6 to 1.2 V, depending on the layer, so only the mean of many is a prediction. A state's shares are as the DFT code divides it among the atoms, and another division would give other shares.", "zero_of_the_shifts": "The blank only adds HfO₂ to HfO₂, which should shift nothing, yet its vacuum step lies 0.26 ± 0.05 V from that of the stack with no layer, for an unknown cause. So the zero of these shifts is unsure by about that much, and those from the blank were mostly more negative than the measured ones.", "threshold_shift_of_all_cells_V": {"mean": -0.88, "standard_error": 0.081, "cells": 128, "mean_from_the_stack_with_no_layer": -0.615}, "r2SCAN": {"vacuum_step_hafnia_less_silica_eV": -2.048, "slab_gap_eV": 2.734, "highest_filled_state_shares": {"Si": 0.04, "O": 0.95, "Hf": 0.0, "Ba": 0.01, "Sc": 0.0}, "lowest_empty_state_shares": {"Si": 0.0, "O": 0.42, "Hf": 0.57, "Ba": 0.0, "Sc": 0.01}, "threshold_shift_V": 0.888, "largest_force_left_eV_per_angstrom": 0.055, "dopants": {"Ba": {"effective_coordination_number": 5.05, "oxygen_bond_angstrom": 2.677, "share_of_its_oxygens_on_Si": 0.65, "share_of_its_oxygens_on_Hf": 0.35}, "Sc": {"effective_coordination_number": 5.24, "oxygen_bond_angstrom": 2.074, "share_of_its_oxygens_on_Si": 0.21, "share_of_its_oxygens_on_Hf": 0.79}}, "Si_O_Si_bridges": 42, "oxygens_on_one_Si": 12, "O_O_bonds": 0}, "structure_from_the_learned_potentials": {"cell_angstrom": [10.5, 10.5, 30.0], "elements": "Si Si O O Si O Si O Si Si O O O O O O Si O O Si O O Si O O O O O Si O O O O Si O O Si Si O O Si O Si Si O O Si Si O O O O O O Si O O O O O O O Si O O Si O Si Si O O Si O O O O O O Hf O Hf O O O Hf O O O O O O O Hf O O Hf O O O Hf O Hf Hf Hf Hf O Hf O Hf Hf O Hf O O O O O Hf O O Hf Hf O O Hf Hf O O O O O O O O O Hf Hf O O O Hf O Hf Hf O Ba Ba Ba O O Sc O O O O Sc Sc O O Sc O Ba", "tags": "010100001110000111011110010011111110011000011100010101100011100111101110222111122111211111221222111121221221211221212112212121111211122211211112111111111111111111", "positions_angstrom": [[4.026, 0.804, 6.412], [7.399, 4.28, 14.982], [7.85, 9.579, 5.566], [5.649, 5.139, 9.976], [6.425, 9.243, 6.324], [7.815, 1.216, 8.78], [9.622, 6.257, 6.241], [5.628, 2.714, 9.059], [4.244, 9.085, 12.539], [2.685, 2.485, 10.649], [1.838, 6.048, 9.197], [0.784, 2.546, 5.721], [5.471, 4.987, 5.772], [0.204, 5.222, 5.541], [9.85, 6.064, 7.86], [6.876, 7.312, 10.129], [6.85, 2.007, 9.911], [1.508, 0.134, 10.132], [6.724, 6.075, 7.833], [5.844, 6.523, 9.16], [10.373, 4.625, 10.102], [3.641, 3.807, 10.548], [0.494, 4.212, 11.58], [9.876, 7.841, 5.894], [8.093, 5.905, 5.732], [2.689, 9.368, 12.249], [2.8, 4.302, 5.66], [1.184, 4.244, 7.734], [4.217, 8.197, 15.346], [6.101, 1.138, 11.092], [1.982, 8.317, 9.997], [2.399, 2.174, 9.118], [7.38, 4.031, 13.354], [4.718, 4.003, 9.338], [8.751, 5.147, 15.391], [3.598, 0.368, 7.945], [8.024, 10.09, 8.689], [2.963, 7.018, 9.88], [5.284, 8.917, 11.298], [4.524, 2.376, 6.256], [1.084, 0.961, 6.024], [5.212, 10.276, 5.94], [9.383, 9.387, 6.136], [6.873, 8.629, 11.06], [9.645, 3.869, 12.405], [3.538, 1.332, 11.359], [1.238, 4.073, 6.122], [2.177, 0.593, 8.734], [4.113, 4.438, 7.913], [4.82, 0.004, 13.179], [6.049, 7.687, 5.925], [4.348, 7.169, 8.893], [2.629, 0.649, 5.543], [7.899, 9.622, 10.23], [8.266, 3.008, 12.363], [6.734, 9.429, 7.926], [9.28, 9.691, 7.741], [1.032, 0.646, 7.612], [7.714, 3.06, 10.811], [1.396, 2.865, 11.523], [7.63, 8.544, 12.484], [10.432, 10.447, 5.443], [4.257, 4.004, 6.355], [8.531, 1.493, 12.814], [7.374, 2.837, 15.673], [1.477, 9.348, 11.151], [0.091, 9.243, 11.981], [0.467, 5.274, 8.754], [4.919, 1.357, 12.222], [3.435, 9.538, 15.641], [4.319, 7.934, 13.717], [6.55, 6.152, 6.239], [5.536, 9.788, 23.746], [8.002, 8.368, 22.403], [2.986, 9.911, 23.859], [0.444, 1.201, 19.049], [7.642, 6.927, 17.219], [0.166, 1.11, 21.807], [9.133, 1.232, 19.996], [0.009, 9.939, 23.902], [9.838, 1.365, 23.549], [2.41, 8.216, 18.414], [0.295, 8.152, 21.828], [7.622, 6.56, 20.466], [9.605, 4.702, 23.416], [0.703, 4.295, 17.636], [9.367, 9.6, 19.922], [7.169, 2.466, 20.253], [8.866, 1.983, 18.134], [0.339, 4.87, 21.842], [3.098, 6.569, 23.786], [8.026, 4.517, 22.232], [2.51, 1.239, 19.403], [0.601, 3.028, 23.695], [8.471, 6.394, 23.877], [6.758, 9.973, 22.176], [5.753, 8.02, 15.852], [1.133, 6.317, 19.735], [5.503, 4.892, 21.664], [2.226, 6.319, 17.81], [5.566, 1.312, 21.94], [4.108, 8.393, 19.757], [4.241, 8.251, 23.297], [1.931, 3.024, 22.17], [7.96, 1.128, 16.467], [2.754, 8.278, 21.883], [1.642, 9.974, 22.252], [6.173, 1.238, 17.56], [4.293, 1.065, 23.55], [5.763, 1.246, 19.456], [9.066, 4.984, 18.746], [9.663, 8.044, 23.454], [0.411, 6.454, 23.758], [5.318, 8.43, 21.542], [2.831, 4.816, 21.942], [6.16, 4.861, 18.837], [5.818, 1.755, 24.557], [4.416, 4.627, 19.794], [6.988, 10.191, 20.126], [8.688, 2.974, 24.258], [6.967, 6.343, 22.359], [7.766, 4.411, 20.07], [8.077, 0.884, 22.828], [5.659, 7.886, 18.645], [4.36, 4.952, 23.451], [9.529, 5.973, 17.093], [10.04, 1.21, 15.933], [1.776, 9.954, 20.26], [3.69, 6.462, 20.08], [3.517, 3.029, 23.62], [7.455, 10.452, 14.898], [6.091, 5.119, 15.528], [0.816, 6.667, 16.453], [5.589, 6.781, 23.733], [2.771, 1.16, 22.028], [1.724, 6.478, 22.188], [5.613, 6.266, 17.124], [4.164, 10.453, 19.43], [6.049, 4.307, 24.237], [1.838, 3.1, 20.153], [0.357, 2.276, 17.358], [2.276, 1.561, 17.421], [7.883, 8.398, 18.954], [6.878, 2.822, 23.318], [3.659, 6.878, 16.188], [3.879, 5.144, 13.008], [9.604, 6.678, 12.951], [4.52, 1.409, 15.554], [8.006, 9.67, 17.399], [3.566, 6.704, 11.301], [0.34, 4.442, 19.752], [9.733, 7.709, 18.291], [3.849, 5.084, 17.872], [1.217, 5.374, 12.375], [9.366, 8.606, 14.664], [7.664, 8.651, 15.707], [0.525, 8.39, 19.683], [9.485, 3.167, 20.523], [4.226, 2.587, 19.615], [8.827, 10.054, 13.172], [4.914, 2.589, 13.222], [0.928, 9.357, 16.103]]}, "structure_after_r2SCAN": {"cell_angstrom": [10.5, 10.5, 30.0], "elements": "Si Si O O Si O Si O Si Si O O O O O O Si O O Si O O Si O O O O O Si O O O O Si O O Si Si O O Si O Si Si O O Si Si O O O O O O Si O O O O O O O Si O O Si O Si Si O O Si O O O O O O Hf O Hf O O O Hf O O O O O O O Hf O O Hf O O O Hf O Hf Hf Hf Hf O Hf O Hf Hf O Hf O O O O O Hf O O Hf Hf O O Hf Hf O O O O O O O O O Hf Hf O O O Hf O Hf Hf O Ba Ba Ba O O Sc O O O O Sc Sc O O Sc O Ba", "tags": "010100001110000111011110010011111110011000011100010101100011100111101110222111122111211111221222111121221221211221212112212121111211122211211112111111111111111111", "positions_angstrom": [[4.026, 0.804, 6.412], [7.742, 4.193, 14.793], [7.85, 9.579, 5.566], [5.651, 5.136, 9.99], [6.425, 9.243, 6.324], [7.815, 1.216, 8.78], [9.622, 6.257, 6.241], [5.628, 2.714, 9.059], [4.312, 9.059, 12.425], [2.746, 2.446, 10.604], [1.802, 6.123, 9.186], [0.784, 2.546, 5.721], [5.471, 4.987, 5.772], [0.204, 5.222, 5.541], [9.85, 6.064, 7.86], [6.933, 7.269, 10.118], [6.886, 2.037, 9.872], [1.514, 0.193, 10.153], [6.724, 6.075, 7.833], [5.873, 6.506, 9.156], [10.457, 4.608, 10.127], [3.644, 3.809, 10.532], [0.624, 4.127, 11.574], [9.876, 7.841, 5.894], [8.093, 5.905, 5.732], [2.732, 9.337, 12.21], [2.8, 4.302, 5.66], [1.184, 4.244, 7.734], [4.606, 8.118, 15.195], [6.21, 1.158, 11.075], [2.167, 8.45, 9.816], [2.415, 2.185, 9.076], [7.494, 3.925, 13.198], [4.726, 4.005, 9.329], [9.077, 5.119, 15.087], [3.598, 0.368, 7.945], [8.024, 10.09, 8.689], [3.005, 7.049, 9.795], [5.336, 8.935, 11.169], [4.524, 2.376, 6.256], [1.084, 0.961, 6.024], [5.212, 10.276, 5.94], [9.383, 9.387, 6.136], [6.922, 8.601, 11.023], [9.774, 3.786, 12.38], [3.65, 1.29, 11.237], [1.238, 4.073, 6.122], [2.177, 0.593, 8.734], [4.113, 4.438, 7.913], [4.891, -0.028, 13.08], [6.049, 7.687, 5.925], [4.393, 7.143, 8.839], [2.629, 0.649, 5.543], [7.963, 9.593, 10.222], [8.403, 2.941, 12.21], [6.734, 9.429, 7.926], [9.28, 9.691, 7.741], [1.032, 0.646, 7.612], [7.811, 3.098, 10.688], [1.471, 2.754, 11.519], [7.666, 8.494, 12.448], [10.432, 10.447, 5.443], [4.257, 4.004, 6.355], [8.688, 1.41, 12.568], [7.894, 2.762, 15.482], [1.572, 9.333, 11.046], [0.165, 9.114, 11.8], [0.467, 5.274, 8.754], [4.99, 1.339, 12.151], [3.903, 9.466, 15.61], [4.477, 7.892, 13.57], [6.55, 6.152, 6.239], [6.052, 9.666, 23.445], [8.518, 8.247, 22.102], [3.502, 9.789, 23.558], [0.962, 1.099, 18.763], [8.068, 6.845, 16.975], [0.687, 1.006, 21.509], [9.667, 1.128, 19.722], [0.525, 9.817, 23.601], [10.354, 1.243, 23.248], [2.835, 8.069, 18.161], [0.808, 8.031, 21.536], [8.132, 6.431, 20.166], [10.12, 4.58, 23.115], [1.206, 4.199, 17.347], [9.871, 9.499, 19.637], [7.694, 2.33, 19.981], [9.391, 1.894, 17.871], [0.864, 4.741, 21.557], [3.613, 6.447, 23.486], [8.542, 4.395, 21.931], [3.012, 1.13, 19.109], [1.117, 2.906, 23.395], [8.986, 6.272, 23.576], [7.273, 9.851, 21.875], [6.159, 7.854, 15.562], [1.604, 6.195, 19.477], [6.016, 4.755, 21.38], [2.63, 6.177, 17.503], [6.081, 1.19, 21.639], [4.538, 8.285, 19.486], [4.757, 8.129, 22.996], [2.446, 2.902, 21.869], [8.44, 1.026, 16.234], [3.269, 8.156, 21.582], [2.158, 9.852, 21.952], [6.691, 1.15, 17.346], [4.808, 0.943, 23.249], [6.254, 1.126, 19.224], [9.53, 4.834, 18.416], [10.179, 7.922, 23.153], [0.926, 6.332, 23.457], [5.815, 8.333, 21.247], [3.347, 4.694, 21.641], [6.595, 4.759, 18.594], [6.334, 1.633, 24.257], [4.843, 4.51, 19.552], [7.473, 10.05, 19.839], [9.204, 2.852, 23.957], [7.483, 6.221, 22.058], [8.243, 4.285, 19.757], [8.592, 0.762, 22.527], [6.099, 7.794, 18.388], [4.876, 4.83, 23.15], [9.943, 5.881, 16.779], [10.522, 1.075, 15.664], [2.282, 9.835, 19.973], [4.166, 6.358, 19.862], [4.033, 2.907, 23.319], [7.824, 10.38, 14.692], [6.442, 4.963, 15.406], [1.233, 6.553, 16.133], [6.105, 6.659, 23.432], [3.287, 1.038, 21.727], [2.24, 6.356, 21.888], [6.025, 6.16, 16.938], [4.648, 10.339, 19.12], [6.565, 4.185, 23.937], [2.346, 3.01, 19.857], [0.851, 2.164, 17.066], [2.781, 1.507, 17.14], [8.357, 8.295, 18.684], [7.394, 2.7, 23.017], [4.063, 6.775, 16.004], [3.988, 5.137, 12.919], [9.677, 6.625, 12.601], [4.919, 1.366, 15.461], [8.483, 9.567, 17.141], [3.551, 6.782, 11.249], [0.821, 4.328, 19.456], [10.19, 7.567, 18.02], [4.254, 4.947, 17.656], [1.365, 5.276, 12.365], [9.68, 8.472, 14.392], [8.037, 8.55, 15.465], [1.013, 8.268, 19.377], [9.998, 3.063, 20.26], [4.716, 2.461, 19.369], [9.007, 9.987, 12.94], [4.965, 2.568, 13.15], [1.334, 9.209, 15.658]]}, "run_times": ["melt and quench of 2 cells with the learned potential PET-MAD, 64 runs (162 atoms): 1,989 to 7,762 s each on 4 vCPUs (AMD EPYC, Intel Xeon).", "r²SCAN relaxation, 128 runs (162 atoms): 109 to 644 s each on 16 vCPUs (AMD EPYC, Intel Xeon).", "HSE06 single point, 4 runs (162 atoms): 524 to 730 s each on 16 vCPUs (AMD EPYC)."]}